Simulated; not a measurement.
{"material": "A free film of polar orthorhombic (Pca2₁) HfO2 with (101) faces, 8 layers of cations thick, at its crystal's own lattice, with 1 × (Cl⁻ added on the polarisation's positive face and H⁺ added on its negative one) in the cell", "series": ["A free film of polar orthorhombic (Pca2₁) HfO2 with (101) faces, 8 layers of cations thick, at its crystal's own lattice. What changes is what cancels the polarisation's bound charge.", "A free film of a compound in the phase polar orthorhombic (Pca2₁) with (101) faces, 8 layers of cations thick, at its crystal's own lattice, with 1 × (Cl⁻ added on the polarisation's positive face and H⁺ added on its negative one) in the cell. What changes is the compound."], "method": "Plane-wave PAW DFT in VASP 6.6.1, with static nuclei and a 600 eV cutoff, on a neutral periodic film of Hf16O32HCl with 14 Å of vacuum and a dipole correction. It was cut from the crystal's r²SCAN+rVV10 structure (indexed on a cell of 5.225, 5.015 and 5.038 Å at 90.0°, 90.0° and 90.0°), with a face of 5.015 × 7.258 Å at 90.0°. Energies are on a 2×1 k-mesh that is shifted off Γ. Levels are on a 2×2 one with Γ, which can miss a band's edge, and so are HSE06's energies, as differences from r²SCAN+rVV10's. One-shot HSE06 is HSE06's energy and levels on r²SCAN+rVV10's orbitals, without self-consistency. There is no vibrational energy, substrate or electrode. The learned potential PET-MAD, with an electrostatic term of ours, relaxed 738 arrangements of a face on 1 cut of the crystal, with the inside held, and then 48 whole films. With its steps, r²SCAN+rVV10 relaxed 3 structures, and this is the lowest that keeps the phase. The others ended +0.00 and +0.16 eV from it. No larger cell was searched, and no other phase unless the film fell into it. Every atom was free, with no symmetry. The other functionals' values are single points on that structure and on its crystal's. By our own marks, a film keeps its phase if at most a twentieth of its middle layers' bonds break, as few are new, and as vectors they lie within 0.35 Å of the crystal's on average. A bond that moves by over 1.2 Å counts as broken.", "known_errors": ["We have no measured energy for this sort of ending.", "The crystals' ionisation energies in HSE06, one-shot or self-consistent, against 9 from photoemission on oxides and GaN: 7% off on average (our mark is 10%), and 3 are too large in size; the changes between them are 71% off (mark 50%), and 24 of 27 go the right way. This missed our marks.", "A search with twice the effort, from another seed, found a lower form, by over 0.02 J/m², in 3 of 34 films with an ending or moved ions that keep their phase. The largest gain was 0.09 J/m², or 8% of their mean surface energy.", "The records give the forms so found, but a film with no such start may have missed as much.", "With hydrogen on the faces, the levels depend on which of several nearly tied arrangements is lowest. In 33 of our first 94 watered films with several forms, those within 0.1 eV of each other differed by over 0.5 eV in the vacuum's step, and by up to 1.9 eV, or 30% of an ionisation energy.", "In PBEsol, Quantum ESPRESSO's energies for each area differ from VASP's by 1.1% on average, in 82 of our bare films.", "On average over the 348 of our bare HfO2 films that had both, one-shot HSE06 differs from self-consistent HSE06 by 0.3% in the energy for each area, +0.05 eV (+0.6%) in the ionisation energy and +0.13 eV (+2.5%) in the gap.", "Another code, our DFT code, with its own PAW files, puts the polar, antipolar and tetragonal crystals' r²SCAN+rVV10 energies over the monoclinic's within 2.1 meV per cation of VASP's, and within 3.5%."], "doubts": ["Some of these results are doubtful; see the notes after them."], "thickness_at_the_crystal's_density_nm": 1.45, "r²SCAN+rVV10_phase": "Of the 81 bonds that its middle has as cut, it has broken 0, and it has made 0 new. As vectors they lie 0.08 Å from the crystal's. The coordination there is 6.8. So it keeps its phase.", "energies": {"about": "The film's energy over that of its crystal and the gases, for the area of its two faces, so it's their mean. The cell takes up 1 HCl, as free molecules at 0 K.", "surface_energy_J_per_m2": {"r²SCAN+rVV10": 1.466, "r²SCAN": 1.253, "PBEsol": 1.174, "LDA": 1.341, "one-shot HSE06": 1.148, "HSE06": 1.143, "spread_as_percent_of_the_main_value": 22}, "the_compound's_usual_phase": "monoclinic (P2₁/c)", "the_film's_energy_over_that_phase's_crystal_and_the_gases_meV_per_cation": {"r²SCAN+rVV10": 461.0, "r²SCAN": 417.4, "PBEsol": 393.3, "LDA": 429.5, "one-shot HSE06": 397.8, "HSE06": 396.9}, "its_own_crystal's_part_of_that_meV_per_cation": {"r²SCAN+rVV10": 44.8, "r²SCAN": 61.7, "PBEsol": 60.0, "LDA": 48.6, "one-shot HSE06": 71.9, "HSE06": 72.4}, "energy_of_the_change_from_the_bare_film_eV": {"for": "each pair of charges", "r²SCAN+rVV10": -4.107, "r²SCAN": -3.841, "PBEsol": -3.616, "LDA": -3.928, "one-shot HSE06": -3.559, "HSE06": -3.545, "methods_agree_on_the_sign": "yes"}}, "r²SCAN+rVV10_stress": {"about": "The film's stress beyond its crystal's, as the mean of its two faces. It's positive where a face would shrink, and x is along the cell's first axis.", "surface_stress_N_per_m": {"xx": 0.29, "yy": 3.51, "xy": -1.11}}, "r²SCAN+rVV10_polarisation": {"the_crystal's_bound_charge_by_formal_charges": "0.91 e on each face of the cell (40 μC/cm²), positive on the bottom", "opposite_charge_of_the_moved_ions_e": 1, "cations'_mean_shift_against_the_anions_along_x_y_and_the_normal_A": {"in_the_crystal": [0.0, -0.199, -0.207], "in_the_film's_middle": [-0.004, -0.207, -0.226]}, "about_that_shift": "The film's is the crystal's, plus the mean change in each middle cation's offset from the centre of the 8 anions that are its nearest in the unstrained crystal.", "that_shift_in_the_middle_along_the_crystal's_as_percent_of_it": 107}, "levels_eV": {"the_top's_vacuum_over_the_bottom's": {"r²SCAN+rVV10": -1.37, "r²SCAN": -1.39, "PBEsol": -1.3, "LDA": -1.24, "HSE06": -1.49}, "about_the_edges": "Against the vacuum beside each face. The film's own edges are its last filled and first empty levels, wherever in the film they lie. The crystal's edges are those of the bulk, placed by the mean potential at the middle layers' cations, so they leave out surface states and confinement.", "the_film's_own_edges": {"r²SCAN+rVV10": {"top": {"ionisation_energy": 5.95, "electron_affinity": 1.64}, "bottom": {"ionisation_energy": 7.34, "electron_affinity": 3.02}, "gap": 4.32}, "one-shot HSE06": {"top": {"ionisation_energy": 6.7, "electron_affinity": 1.38}, "bottom": {"ionisation_energy": 8.08, "electron_affinity": 2.76}, "gap": 5.32}, "HSE06": {"top": {"ionisation_energy": 6.55, "electron_affinity": 1.44}, "bottom": {"ionisation_energy": 8.05, "electron_affinity": 2.93}, "gap": 5.12}}, "the_crystal's_edges": {"r²SCAN+rVV10": {"top": {"ionisation_energy": 6.12, "electron_affinity": 1.2}, "bottom": {"ionisation_energy": 7.5, "electron_affinity": 2.58}, "gap": 4.91}, "one-shot HSE06": {"top": {"ionisation_energy": 6.87, "electron_affinity": 0.71}, "bottom": {"ionisation_energy": 8.25, "electron_affinity": 2.1}, "gap": 6.15}, "HSE06": {"top": {"ionisation_energy": 6.75, "electron_affinity": 0.69}, "bottom": {"ionisation_energy": 8.25, "electron_affinity": 2.19}, "gap": 6.06}}, "change_in_the_crystal's_ionisation_energy_from_the_bare_film_as_the_faces'_mean": {"r²SCAN+rVV10": 0.03, "one-shot HSE06": 0.03, "HSE06": 0.01, "methods_agree_on_the_sign": "too close to tell"}}, "r²SCAN+rVV10_structure": {"about": "Coordinations are Hoppe's effective ones, with their weighted bond lengths. An anion's charge is Bader's, with its hydrogens'. A face's anions are those down to 1.2 Å under its outer layer of cations.", "space_group_within_0.05_A": "P1", "its_cut_leaves_two_like_faces": false, "the_crystal": {"coordination": 6.8, "bond_A": 2.131, "bader_charge_e": 2.66, "anions": ["4 O on 3 cations at 2.10 Å, -1.32 e", "4 O on 4 cations at 2.17 Å, -1.34 e"]}, "layers_of_cations_from_the_top": {"coordination": [5.1, 6.5, 6.8, 6.8, 6.8, 6.8, 6.7, 5.2], "bond_A": [2.065, 2.124, 2.13, 2.131, 2.134, 2.132, 2.143, 2.104], "bader_charge_e": [2.6, 2.66, 2.66, 2.66, 2.66, 2.66, 2.65, 2.59]}, "spacings_between_them_A": [1.614, 1.913, 1.774, 1.855, 1.756, 1.88, 1.626], "their_changes_from_the_crystal's_percent": [-11.0, 5.5, -2.2, 2.3, -3.1, 3.7, -10.3], "each_face's_anions_and_any_foreign_ones_inside": {"top": ["1 O on 2 cations at 1.97 Å, -1.25 e", "3 O on 3 cations at 2.13 Å, -1.32 e", "1 OH on 2 cations at 2.22 Å, -0.70 e"], "bottom": ["1 Cl on 1 cation at 2.41 Å, -0.70 e", "1 O on 2 cations at 2.00 Å, -1.27 e", "3 O on 3 cations at 2.12 Å, -1.31 e"]}, "cell_A": [[5.015, 0.0, 0.0], [0.0, 7.258, 0.0], [0.0, 0.0, 29.5]], "fractional_positions": {"H": "0.0950 0.9723 0.7623", "O": "0.9019 0.9751 0.7604; 0.5734 0.4732 0.7325; 0.0696 0.6045 0.7259; 0.4679 0.9953 0.7245; 0.0693 0.2263 0.6954; 0.4609 0.7318 0.6672; 0.9256 0.8577 0.6657; 0.5343 0.2507 0.6633; 0.9347 0.4912 0.6334; 0.5465 0.9918 0.6062; 0.0757 0.1150 0.6041; 0.4689 0.5074 0.6021; 0.0805 0.7525 0.5729; 0.4610 0.2497 0.5443; 0.9299 0.3754 0.5421; 0.5458 0.7669 0.5407; 0.9251 0.0110 0.5106; 0.5432 0.5097 0.4834; 0.0789 0.6412 0.4827; 0.4576 0.0240 0.4791; 0.0778 0.2682 0.4494; 0.4569 0.7730 0.4205; 0.9249 0.9021 0.4193; 0.5437 0.2818 0.4178; 0.9095 0.5389 0.3943; 0.4405 0.5393 0.3604; 0.5599 0.0296 0.3586; 0.0822 0.1659 0.3563; 0.0826 0.8150 0.3291; 0.9049 0.4914 0.3080; 0.4560 0.2974 0.2977; 0.5226 0.7891 0.2932", "Hf": "0.7181 0.2172 0.7243; 0.7397 0.7468 0.7212; 0.2576 0.4809 0.6749; 0.2737 0.0034 0.6611; 0.7336 0.7307 0.6073; 0.7365 0.2685 0.5991; 0.2689 0.9907 0.5464; 0.2728 0.5257 0.5397; 0.7322 0.2483 0.4846; 0.7335 0.7859 0.4757; 0.2645 0.5101 0.4266; 0.2714 0.0436 0.4147; 0.7392 0.7626 0.3603; 0.7363 0.3108 0.3535; 0.2974 0.0294 0.3030; 0.2784 0.5603 0.3006", "Cl": "0.0155 0.0674 0.2377"}}, "notes_on_the_results": {"doubts": ["The bare film that its change counts from is only metastable, 0.27 J/m² over one that has left the phase, in r²SCAN+rVV10."]}, "run_times": ["a crystal's r²SCAN+rVV10 relaxation in VASP, with steps from PET-MAD (12 atoms): 430 s on 8 vCPUs (AMD EPYC).", "a search of the faces with the learned potential PET-MAD, 5 runs (48 to 50 atoms): 236 to 490 s each on 16 vCPUs (AMD EPYC, Intel Xeon).", "a film's r²SCAN+rVV10 relaxation in VASP, with steps from PET-MAD, 7 runs (48 to 50 atoms): 396 to 1,307 s each on 16 vCPUs (AMD EPYC, Intel Xeon).", "relaxations with the learned potential PET-MAD, 5 runs (48 to 50 atoms): 26 to 105 s each on 8 vCPUs (AMD EPYC, Intel Xeon).", "a film's single points in VASP, in r²SCAN+rVV10, r²SCAN, PBEsol and the LDA, with Bader's charges by critic2, 2 runs (48 to 50 atoms): 674 to 699 s each on 16 vCPUs (AMD EPYC).", "a film's one-shot HSE06 single point in VASP, after one in r²SCAN+rVV10, 2 runs (48 to 50 atoms): 461 to 982 s each on 16 vCPUs (Intel Xeon).", "a film's HSE06 single point in VASP, after one in r²SCAN+rVV10, 2 runs (48 to 50 atoms): 3,034 to 4,881 s each on 32 vCPUs (Intel Xeon).", "a crystal's single points in VASP, in r²SCAN+rVV10, r²SCAN, PBEsol and the LDA, with Bader's charges by critic2, 2 runs (12 atoms): 183 to 257 s each on 8 vCPUs (AMD EPYC).", "a crystal's one-shot HSE06 single point in VASP, after one in r²SCAN+rVV10, 3 runs (12 atoms): 124 to 227 s each on 8 vCPUs (AMD EPYC).", "a crystal's HSE06 single point in VASP, after one in r²SCAN+rVV10, 3 runs (12 atoms): 583 to 751 s each on 32 vCPUs (AMD EPYC).", "a crystal's r²SCAN+rVV10 relaxation in VASP, with steps from PET-MAD (12 atoms): 473 s on 16 vCPUs (AMD EPYC).", "a crystal's single points in VASP, in r²SCAN+rVV10, r²SCAN, PBEsol and the LDA, with Bader's charges by critic2 (12 atoms): 176 s on 16 vCPUs (AMD EPYC).", "a molecule's r²SCAN+rVV10 relaxation in VASP, and its single points in the other functionals (2 atoms): 239 s on 16 vCPUs (AMD EPYC)."]}